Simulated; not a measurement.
{"formula": "Mg14NiCrO16", "space_group": "Pmmm", "property": "Bader charges", "method": {"name": "r²SCAN+U (U = 2.4 eV on Ni and 1 eV on Cr), with Bader's analysis of the density", "program": "our DFT code", "known_error": "In our tests on over 100 crystals, our DFT code's and VASP's mean charges of an element differed by 0.01 e in the median, and by about 0.3 e at most, in perchlorates, where our DFT code's match a calculation with all the electrons."}, "notes": ["Sites are numbered by element in the order of the structure's list, and are given only where an element's atoms differ by 0.05 e or more.", "A Bader charge is not an oxidation state: in a salt it's usually smaller, and in an alloy it also counts how the atoms share the space.", "Our own script averages the atoms' charges, and gives any maximum of the density on a bond between two like atoms of a non-metal or metalloid to those atoms.", "The remaining notes are on the crystal's structure and ground state.", "In our tests on oxides, the gap in r²SCAN with a U missed measured ones by 0.5 eV on average, and was about as often too wide as too narrow.", "r²SCAN+U can choose the wrong magnetic order, or give one to a crystal that really has none."], "caution": "The crystal's structure or ground state is in some doubt; see the notes after the results.", "values": {"mean_charges_e": {"Mg": 1.74, "Ni": 1.18, "Cr": 1.46, "O": -1.69}, "charges_of_unlike_sites_e": {"O1": -1.74, "O2": -1.74, "O3": -1.59, "O4": -1.62, "O5": -1.67, "O6": -1.67, "O7": -1.74, "O8": -1.62, "O9": -1.74}, "mean_basin_volumes_Å3": {"Mg": 4.5, "Ni": 8.6, "Cr": 9.0, "O": 13.7}}, "structure": {"cell": {"a": 4.198, "b": 8.378, "c": 8.522}, "sites": [["Mg", "1a", 0, 0, 0], ["Mg", "1c", 0, 0, 0.5], ["Mg", "2o", 0.5, 0.2513, 0], ["Mg", "2p", 0.5, 0.2497, 0.5], ["Mg", "2s", 0.5, 0, 0.2494], ["Mg", "2t", 0.5, 0.5, 0.2446], ["Mg", "4u", 0, 0.2517, 0.2466], ["Ni", "1e", 0, 0.5, 0], ["Cr", "1g", 0, 0.5, 0.5], ["O", "1b", 0.5, 0, 0], ["O", "1d", 0.5, 0, 0.5], ["O", "1f", 0.5, 0.5, 0], ["O", "1h", 0.5, 0.5, 0.5], ["O", "2m", 0, 0.2454, 0], ["O", "2n", 0, 0.2519, 0.5], ["O", "2q", 0, 0, 0.2516], ["O", "2r", 0, 0.5, 0.2402], ["O", "4v", 0.5, 0.2505, 0.2505]], "relaxed_in": "r²SCAN+U (U = 2.4 eV on Ni and 1 eV on Cr)", "starting_structure": "a calculated one from the Materials Project"}, "ground_state": {"method": "r²SCAN+U", "program": "our DFT code", "energy_above_hull_meV_per_atom": 56, "magnetic_order": "antiferromagnetic"}, "notes_on_the_results": {"notes": ["The remaining notes are on the crystal's structure and ground state.", "The lowest calculated mixture of competing phases rests on the fitted energy of Ni, with which that metal's compounds are usually off by 0.1 eV for each of its atoms, and seldom by over 0.3. Alloys and other metal-rich compounds of Ni are left out in r²SCAN+U, and one of them might lower the mixture."]}, "run_times": {"this_property": ["Our DFT code, r²SCAN+U single point with Bader charges (64 atoms, 96 k-points, spin-polarised): 88 s on 16 vCPUs (AMD EPYC)."]}}